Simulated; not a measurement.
{"formula": "Hg2CdSe3", "space_group": "Cc", "property": "point defect", "of": {"defect": "Se vacancy", "site": ["Se", "4a", 0.3737, 0.4163, 0.1246]}, "method": {"name": "HSE06 supercell at one k-point, with the atoms held where r²SCAN+rVV10 left them after a search in PBEsol, and corrected for its size", "program": "VASP 6.6.1, with our DFT code for the band gap and the permittivities, and pydefect 0.10.1 for the correction", "known_error": "Seven anion vacancies' levels were 0.5 eV from measured ones on average; those tests had no host whose gap r²SCAN closes."}, "notes": ["A shallow level's depth isn't the hybrid's own, since the model takes its mass and permittivity from the study in r²SCAN."], "caution": "Some of these results are doubtful; see the notes after them.", "structure": {"cell": {"a": 7.507, "b": 13.003, "c": 7.514, "beta": 109.53}, "sites": [["Hg", "4a", 0.001, 0.0832, 0.0008], ["Hg", "4a", 0, 0.2505, 0.5], ["Cd", "4a", 0.5001, 0.0833, 0.4993], ["Se", "4a", 0.3737, 0.4163, 0.1246], ["Se", "4a", 0.377, 0.082, 0.1266], ["Se", "4a", 0.3762, 0.249, 0.6243]], "relaxed_in": "r²SCAN+rVV10", "starting_structure": "a calculated one from the Alexandria database"}, "values": {"host_band_gap_eV": 0.37, "stable_charges": [2, 1, 0], "further_charges_may_be_stable": true, "transition_levels": [{"charges": "+2/+1", "above_valence_band_eV": 0.36, "below_conduction_band_eV": 0.01, "kind": "shallow donor"}, {"charges": "+1/0", "above_valence_band_eV": 0.37, "below_conduction_band_eV": 0.0, "kind": "shallow donor"}]}, "ground_state": {"method": "r²SCAN+rVV10", "program": "our DFT code", "energy_above_hull_meV_per_atom": 20, "magnetic_order": "none"}, "notes_on_the_results": {"notes": ["Charges from +2 to 0 were calculated, in a supercell of 48 atoms whose images lie 11.5 Å apart. There, at one mean-value k-point, away from Γ, VASP relaxed ten defect structures with PBEsol, and then, with r²SCAN+rVV10, the best at each charge that the defect held. A relaxation stops, often at its first step in the second functional, once it is predicted to gain under 4 meV more in the first or 8 meV in the second, and that gain is counted. One that runs out of steps may have up to 50 meV left. The size correction (after Kumagai and Oba) uses a static permittivity taken as 17.1 to 18.0 by axis. In our DFT code's perturbation theory with r²SCAN a polar vibration is too near zero in frequency to fix the permittivity, and that vibration is taken as real and very soft. That functional gives this crystal next to no gap, so the permittivity is a rough one, from a coarse k-mesh that avoids the points of high symmetry. Of three sites it is on the one that is lowest at a charge of +2, by 0.01 and 0.21 eV in PBEsol. Its other charges were started only there, and on another site its levels may differ.", "VASP then ran HSE06 on three of the defect's structures and on the perfect cell, with the atoms held. Those are the states that were stable in r²SCAN or might become so, and the hybrid hasn't tested any other charge. The valence-band top is the perfect cell's highest level, moved by r²SCAN's step from its k-point to the true top, and the gap of 0.4 eV is HSE06's by our DFT code. Spin–orbit coupling is left out, and may narrow that gap by up to a few tenths of an eV.", "As the Fermi level rises through the gap, the defect's charge goes from +2 to +1, then 0. (+2/+1) is shallow: no deeper state of its electron was found, and a hydrogen-like model with a calculated band mass of 0.061 free-electron masses binds it by roughly 0.011 eV. (+1/0) is shallow: no deeper state of its electron was found, and a hydrogen-like model with a calculated band mass of 0.061 free-electron masses binds it by under 0.01 eV. No negative state was found to be stable in the gap.", "Counting from the valence-band top, the study from r²SCAN+rVV10's energies, in the same gap, has (+2/+1) shallow, about 0.011 eV from the conduction-band bottom by a hydrogen-like model; (+1/0) shallow, under 0.01 eV from the conduction-band bottom by a hydrogen-like model.", "At a charge of +2, its nearest Cd (at first 2.64 Å away) moves about 0.65 Å outwards, and its 3 nearest Hg (at first 2.66 Å away) move about 0.65 Å outwards.", "In HSE06 some of the charge is in a band at a charge of +1, so that state is left out.", "No run was made at a negative charge, since the search stops where PBEsol shows no level of the defect's own for more electrons, so such a state isn't ruled out.", "These further numbers aren't settled. A state at a charge of +1 isn't counted, since some of the charge is in a band. If it is counted, then by HSE06's own states, at +2, +1 and 0, (+2/+1) lies 0.98 eV inside the conduction band. The energy of so spread an electron depends on the cell. At its one k-point, the perfect crystal's lowest empty level lies 1.29 eV above the conduction-band bottom, and the electron gains up to 0.09 eV by exchange with itself.", "With so narrow a gap in r²SCAN the bands are far from parabolic, so the band mass is rough, and so is a shallow level's depth.", "In r²SCAN+rVV10 the crystal's bands meet or nearly do, so its step to the valence-band top is rough.", "The remaining notes are on the crystal's structure and ground state.", "The ground state's bands, in r²SCAN+rVV10, touch or overlap only slightly, and that functional can close a real gap."]}, "run_times": {"this_property": ["Our DFT code, r²SCAN single point (12 atoms, 3×3×3 k-mesh): 10 s on 4 vCPUs (AMD EPYC 9R45).", "Our DFT code, r²SCAN single point (12 atoms, 294 k-points): 44 s on 16 vCPUs (AMD EPYC).", "Our DFT code, r²SCAN single point with band energies, 2 runs (12 atoms, 135 k-points): 25 s (bands at 5 k-points) and 50 s (bands at 211 k-points) on 16 vCPUs (AMD EPYC).", "Our DFT code, r²SCAN single point with band energies (12 atoms, 4×4×4 k-mesh, bands at 4 k-points): 35 s on 4 vCPUs (AMD EPYC).", "Our DFT code, HSE06 single point (12 atoms, 48 k-points): 2.4 min on 32 vCPUs (Intel Xeon).", "Our DFT code, HSE06 single point with band energies, 2 runs (12 atoms, 48 k-points, bands at 5 k-points): 2.7 to 3.0 min each on 32 vCPUs (AMD EPYC).", "Our DFT code, r²SCAN DFPT permittivity and Born charges with their ground state (12 atoms, 3×3×3 k-mesh): 5.4 min on 16 vCPUs (AMD EPYC).", "Our DFT code, r²SCAN DFPT Γ-point phonons with their ground state (12 atoms, 3×3×3 k-mesh): 40 min on 16 vCPUs (AMD EPYC).", "pydefect, finite-size charge corrections, 10 runs: 2 s each on 4 vCPUs, summing to 20 s.", "Its runs, timed or not, include those on the perfect crystal, and the semilocal search for the defect's structures."]}}